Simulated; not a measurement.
{"property": "adsorption energy", "adsorbate": "CH2F2", "adsorbate_name": "difluoromethane", "adsorbate_formula": "CH2F2", "surface": "TiN(111), with a full layer of NH in the places of the next N", "series": ["Adsorption of the fluoromethanes on TiN(111), with a full layer of NH in the places of the next N, changing the number of F", "Adsorption of compounds of C on TiN(111), with a full layer of NH in the places of the next N, changing the ligands"], "definition": "The energy of the slab with one adsorbate, less those of the relaxed clean slab and the free adsorbate, so that a negative one means binding. It has no zero-point, thermal or spin–orbit term.", "method": "Plane-wave PAW DFT, with a dipole correction and Gaussian smearing of 0.2 eV, extrapolated to none. r²SCAN+rVV10 relaxed the slabs at a cutoff of 570 eV with a shifted 2×2 mesh, and their energies are single points with a shifted 3×3 mesh. rev-vdW-DF2 and vdW-DF2 each relaxed the lowest structure and its references again, with no search of its own (so a looser form may be lower in it) and with the slab scaled to its own lattice, at 510 eV (570 for vdW-DF2). The free adsorbate is in a box, at Γ with 0.01 eV of smearing. The DFT code's cutoffs are the middle of a smooth edge, and its single points have its search for lower electronic states. The slab's runs have no spin.", "slab": "The slab was cut from the bulk crystal, with 7 atomic layers, of which 4 are Ti. The lowest 3 are held at the bulk's places. A held layer of O covers its back. Its cell has 48 Ti, 48 N, 12 H and 12 O, and one adsorbate on one side, which is 1.08 per nm².", "search": "The learned potential PET-MAD with D3 and another learned potential proposed poses from 208 starts and 48 further moves. DFT took a few steps in 10 trials, and went on to relax 4. The search was for the whole molecule, and didn't look for its reactions, whose products may lie much lower. Starts were put in contact, so a barrier may lie between the gas and a structure here.", "known_errors": "This sort of face wasn't checked against measurements. On others r²SCAN+rVV10 mostly bound small adsorbates too strongly, with mean errors of 23% for atoms, radicals and CO on bare metals, 31% for other molecules there and 41% on bare conducting compounds. Against the RPA on its own structures, on Cu, Ru, Mo and TiN, r²SCAN+rVV10 bound molecules more strongly by 0.42 eV on average (44%, in 38 cases), and atoms and radicals by 0.45 eV (12%, in 17). rev-vdW-DF2 did so by 21% and 13%. In 70 random cases, two searches that were at least as thorough as this one differed by over 0.05 eV in five (by up to 1.2 eV, or about 50%), and in a sixth only one of them found a minimum with the molecule whole. So a lower structure is missed in a few per cent or more. In 25 cases, 1.3 to 2 times the area moved the energy by 0.02 eV on average (1%), and 0.19 at most. On ten metallic faces two more held layers moved CO's and O's energies by 0.06 eV on average (2%), and by 0.13 at most.", "notes": ["The full, ordered layer is an idealised ending."], "adsorption_energy_eV": {"r²SCAN+rVV10": -0.26, "rev-vdW-DF2": -0.21, "vdW-DF2": -0.23}, "agreement": "The 3 functionals agree on the sign. They span 0.05 eV, or 19% of r²SCAN+rVV10's value.", "in_r²SCAN+rVV10": {"geometry": {"about": "A bond here is a distance within 0.4 Å of the sum of two covalent radii, or 0.3 Å with H.", "binding": "No atom of it is within bonding distance of the surface, and it has no ordinary hydrogen bond.", "pair_that_comes_nearest_to_a_bond_ang": {"adsorbate F to surface H": 2.25}, "height_of_its_lowest_C_over_the_outermost_N_ang": 3.0, "its_most_changed_bonds_free_and_adsorbed_ang": {"C–F": [[1.359, 1.366], [1.36, 1.366]], "C–H": [[1.092, 1.093], [1.092, 1.092]]}, "largest_move_in_the_slab_but_for_H_ang": {"Ti": 0.02}, "shortest_distance_to_its_periodic_images_ang": 8.42}, "parts_of_the_energy_eV": {"straining_the_slab": 0.05, "straining_the_adsorbate": 0.0, "joining_the_two_in_those_shapes": -0.31}, "rVV10's_term_within_the_whole_eV": -0.15, "bader_charges_e": {"net_on_the_adsorbate's_atoms": -0.02}, "dipole_of_the_free_adsorbate_debye": 1.88, "work_function_clean_and_covered_eV": [2.49, 2.69], "vibrations": {"about": "Harmonic and unscaled. The slab is fixed. Modes against the surface are rough, and those under 100 cm⁻¹ aren't listed.", "free_per_cm": [3103, 3029, 1525, 1446, 1267, 1182, 1109, 1067, 528], "adsorbed_per_cm": [3108, 3021, 1522, 1457, 1279, 1190, 1091, 1035, 523, 160, 100], "change_of_zero_point_energy_on_adsorption_eV": 0.02}, "structure": {"about": "In Å, from the slab's nearest atom, with z along the outward normal.", "cell_ang": [[10.347, 0.0, 0.0], [-5.174, 8.961, 0.0], [0.0, 0.0, 27.0]], "adsorbate": ["C -0.57 1.64 2.00", "H -1.34 1.58 2.77", "H -0.94 1.63 0.98", "F 0.30 0.60 2.16", "F 0.14 2.80 2.19"], "nearest_atoms_of_the_slab": ["H 0.00 0.00 0.00", "H -0.01 3.28 0.00", "H -2.86 1.64 0.01", "N -0.11 0.15 -1.00", "N -0.11 3.15 -1.00", "N -2.71 1.65 -0.99", "H 2.46 1.64 0.03", "Ti 0.74 1.65 -2.05", "Ti -1.84 0.16 -2.05", "Ti -1.84 3.14 -2.05", "H 2.45 -1.35 0.02", "H -2.72 -1.38 0.03", "H -2.71 4.65 0.03", "H 2.45 4.62 0.02"]}}, "as_the_other_functionals_relaxed_it": {"rev-vdW-DF2": {"lattice_longer_by_percent": 0.1, "distance_from_its_F_to_H_ang": 2.33}, "vdW-DF2": {"lattice_longer_by_percent": 2.5, "distance_from_its_F_to_H_ang": 2.37}}, "orbital_levels_from_the_vacuum_eV": {"about": "An empty level within 1.2 eV of the vacuum is left out.", "r²SCAN+rVV10": {"free_adsorbate": {"highest_filled": -8.54}}}, "runs_below": "They are those on the slab with its adsorbate, and any that ran out of memory. The references' had like inputs, and are left out with their warnings. The first steps were stopped after six on purpose, which the DFT code can call a failure.", "run_times": ["relaxations with a learned potential, and not DFT (125 atoms): 16 s on one shared H100.", "search for poses with the learned potential PET-MAD-S 1.6.0 and D3 (125 atoms): 1,191 s on 16 vCPUs (AMD EPYC).", "r²SCAN+rVV10 first steps from several poses in the DFT code, 3 runs (125 atoms): 299 to 1,977 s each on 8 vCPUs (AMD EPYC, Intel Xeon).", "r²SCAN+rVV10 relaxation, 4 runs (125 atoms): 61 to 133 s each on 8 vCPUs (AMD EPYC, Intel Xeon).", "r²SCAN+rVV10 forces at displaced structures, for vibrations, in the DFT code (125 atoms): 2,571 s on 8 vCPUs (Intel Xeon).", "run in the DFT code that needed more memory: 865 s on 8 vCPUs (Intel Xeon).", "r²SCAN+rVV10 single point (125 atoms): 228 s on 16 vCPUs (AMD EPYC).", "r²SCAN+rVV10 single point, 3 runs (125 atoms): 343 to 1,328 s each on 8 vCPUs (AMD EPYC, Intel Xeon).", "rev-vdW-DF2 relaxation (125 atoms): 395 s on 8 vCPUs (Intel Xeon).", "rev-vdW-DF2 single point (125 atoms): 269 s on 8 vCPUs (Intel Xeon).", "vdW-DF2 relaxation (125 atoms): 206 s on 8 vCPUs (AMD EPYC).", "vdW-DF2 single point (125 atoms): 144 s on 8 vCPUs (AMD EPYC)."]}